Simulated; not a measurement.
{"formula": "La2Ru2In", "space_group": "C2/c", "property": "Mössbauer parameters", "of": {"nucleus": "99Ru"}, "method": {"name": "r²SCAN", "program": "dft", "known_error": "In our tests its isomer shifts missed 11 measured ones by 0.06 mm/s on average, of a range of 1.9."}, "notes": ["The parameters are for atoms at rest. Velocities are for the γ ray of 89.4 keV. The coupling is eQVzz, for the excited level's tabulated quadrupole moment Q of +231 mb (Stone, IAEA, INDC(NDS)-0833, 2021).", "The isomer shift is against Ru metal, from the density at the nucleus by a straight line that is fitted to the measured shifts of 11 sites. Four of those are complex ions, which we calculated in salts of our own choice. We haven't compared this nucleus's calculated couplings with measured ones.", "Spin–orbit coupling is left out, which can move the gradients at and beside In. In our tests it moved some heavy elements' by next to nothing, and Bi's in Bi₂Se₃ by over half.", "Where the asymmetry is near 1, the signs and Vzz's axis say little."], "structure": {"cell": {"a": 10.46, "b": 6.029, "c": 8.219, "beta": 112.91}, "sites": [["La", "8f", 0.1517, 0.1387, 0.1666], ["Ru", "8f", 0.1479, 0.3346, 0.5362], ["In", "4e", 0, 0.6085, 0.25]], "relaxed_in": "r²SCAN", "starting_structure": "a calculated one from the Open Quantum Materials Database"}, "values": {"sites": {"Ru": {"isomer_shift_mm_per_s": -0.16, "quadrupole_coupling_mm_per_s": 0.71, "Vzz_1e21_V_per_m2": 9.16, "asymmetry": 0.95, "Vzz_axis": "towards a neighbouring La"}}}, "ground_state": {"method": "r²SCAN", "program": "dft", "energy_above_hull_meV_per_atom": 28, "magnetic_order": "none"}, "notes_on_the_results": {"notes": ["By Löwdin's projections, Ru's d orbitals hold 7.49 electrons, and dxy + dx²−y² − (dxz + dyz)/2 − dz² is −0.12, with z along the axis of Vzz. These counts move charge from anions to cations, so they compare only between sites with like neighbours, and to about 0.03 electron. A positive imbalance makes Vzz more positive, but uneven p orbitals, which aren't counted, often outweigh it."]}, "run_times": {"this_property": ["r²SCAN single point with electric field gradients, 2 runs (10 atoms): 22 s (810 k-points) and 41 s (1,764 k-points) on 16 vCPUs (AMD EPYC).", "r²SCAN single point (10 atoms, 384 k-points): 13 s on 16 vCPUs (AMD EPYC).", "Together these used 20 vCPU-minutes."]}}